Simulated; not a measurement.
{"property": "cleavage", "host": "Cu3Sn", "host_structure": "D0a", "plane": "(0 1 0)", "series": ["The cleavage of D0a Cu3Sn", "The cleavage of D0a crystals on (0 1 0)"], "definition": "The work of separation is the energy to part the crystal at a cut, per unit area, and so is the sum of the two new faces' energies. The rigid one moves the two sides apart with no atom relaxed, and the traction is its slope with the opening. The cut is the one with the lowest relaxed work that was found in the plane's own cell, and the lowest work also counts any wider cell that was searched. Griffith's toughness is the stress intensity at which a sharp mode-I crack on this plane releases the lowest work, by anisotropic elasticity in plane strain. It is given as a range over the directions of the crack's front. It leaves out lattice trapping and plastic flow, so a ductile metal's real toughness is far higher. The z axis is the plane's normal, so a slab's upper face is (0 1 0).", "method": "r²SCAN in VASP 6.6.1 (a patched build), on 32 atoms that are 17.1 Å thick, in a cell of 4.78 × 5.47 Å, with about 12.5 Å of vacuum once they're apart. The learned potential PET-MAD ranked 6 cuts of the plane's own cell, and searched the lowest for other forms, in 98 relaxations from shakes and bursts of heat. It searched 3 doubled cells likewise, for reconstructions and stepped cuts, in 387 more. r²SCAN then relaxed the starts that are listed, and every value and structure here is DFT's. No atom was added or removed, and a reconstruction of a longer period would be missed. Proposed forms in which a layer peels off were left out, since in a metastable crystal they begin another phase. So were clean faces on which the search's heat or hard shakes had put an atom on another element's site, or sunk one metal below another, which takes diffusion. The slab's middle, with 8 of its atoms, was held as in the crystal. The rest was relaxed on 25 k-points, and the energy is on 64 k-points, with Methfessel–Paxton smearing of 0.2 eV and, where its faces differ, a dipole correction. A relaxation had that only if the slab has a gap and its two vacuum levels differ by over 1 eV. The closed cell has the same points in the plane, and its cut was opened by lengthening its third vector, with fewer points along that as it opens, which can move the curve's tail by up to 3% of the work. All values are from plane waves to 600 eV and the PAW datasets Cu_GW and Sn_d_GW. Stresses were corrected for the basis's Pulay stress. The clean cells were run without spin. PBEsol, RPBE and r²SCAN+rVV10 repeated the key energies, and the traction at r²SCAN's peak, as single points on its structures, strained to their own lattices, but for r²SCAN+rVV10, which is on r²SCAN's. The other functionals had the starting moments of r²SCAN's magnetic states, and tried no others. Bader's charges are from critic2. Neighbours are listed out to 3.14 Å, or to 1.22 times the nearest one's distance if that is more, and gaps are those on the k-mesh. There is no spin–orbit coupling, zero-point motion or temperature.", "known_errors": "The main method missed its check against published measurements, most of them taken from abstracts or at second hand: Griffith's toughness was off by 64% (1.3 MPa√m) at the median of 12 measured planes of metallic crystals, and too low in 9, as plastic flow adds to the real one, and the order was right in 60% of the pairs whose measurements differ by over 30%. The plane of lowest toughness was one that is seen to cleave most readily in 36 of 47 crystals. In a sample of planes, a finer k-mesh or a thicker slab moved the work by under 1%, but by 3% where a face reconstructs deeply. Single points in a second code, our DFT code, on the same structures gave most works within 2%, and all within about 4%. With dispersion a slab still attracts its images: twice the vacuum raised such functionals' works by up to 0.013 J/m², which is 3% of a layered crystal's. A harder search of the wider cells was then added wherever a wider form competes, except in metallic elements, but such a plane may have a still lower one. The traction is that of the cut of the lowest rigid work, and on the learned potential another cut's peak is over 10% lower in 4% of planes.", "rigid_work_of_separation_J_per_m2": {"r2SCAN": 2.26, "PBEsol": 2.43, "RPBE": 1.602, "r2SCAN+rVV10": 2.79}, "relaxed_work_of_separation_J_per_m2": {"r2SCAN": 2.09, "PBEsol": 2.29, "RPBE": 1.481, "r2SCAN+rVV10": 2.63}, "agreement_on_the_lowest_work": "The methods span 1.15 J/m², or 54% of their mean size.", "peak_traction_GPa": {"r2SCAN": 17.0, "PBEsol": 18.4, "RPBE": 13.2, "r2SCAN+rVV10": 18.5}, "agreement_on_the_traction": "The methods span 5.3 GPa, or 32% of their mean size.", "opening_at_the_peak_r2SCAN_ang": 0.53, "Griffith_toughness_r2SCAN_MPa_sqrt_m": [0.57, 0.6], "stiffness_along_the_normal_r2SCAN_GPa": 213, "cut": {"bonds_broken_in_the_cell": "2 Cu–Cu of 2.61 Å, 4 Cu–Cu of 2.62 Å, 4 Cu–Sn of 2.70 Å, 2 Cu–Sn of 2.74 Å", "outermost_atoms": "3 Cu + 1 Sn on both faces", "gap_between_its_atomic_planes_ang": 2.14, "bonds_broken_per_nm2": 45.9, "rigid_work_per_broken_bond_r2SCAN_eV": 0.31}, "perfect_crystal_r2SCAN": {"space_group": "Pmmn (59)", "conventional_cell_to_which_the_indices_refer": {"a_ang": 5.471, "b_ang": 4.285, "c_ang": 4.781}, "atoms": [{"element": "Cu", "neighbours_ang": "2 Cu at 2.575, 4 Cu at 2.625, 4 Sn at 2.744, 2 Cu at 2.954", "bader_charge_e": -0.09}, {"element": "Cu", "neighbours_ang": "1 Cu at 2.575, 2 Cu at 2.606, 2 Cu at 2.625, 1 Cu at 2.702, 2 Sn at 2.703, 1 Sn at 2.734, 1 Sn at 2.758, 1 Cu at 2.769, 1 Cu at 2.954", "bader_charge_e": -0.09}, {"element": "Sn", "neighbours_ang": "4 Cu at 2.703, 4 Cu at 2.739, 2 Cu at 2.745, 2 Cu at 2.758", "bader_charge_e": 0.26}]}, "rigid_opening_r2SCAN": {"columns": ["opening_ang", "energy_J_per_m2", "traction_GPa"], "rows": ["0 | 0.0 | 0.23", "0.15 | 0.083 | 9.88", "0.3 | 0.275 | 15.1", "0.45 | 0.516 | 16.8", "0.53 | 0.652 | 17.0", "0.6 | 0.771 | 16.8", "0.8 | 1.093 | 15.0", "1.05 | 1.427 | 11.5", "1.4 | 1.747 | 6.86", "1.9 | 1.998 | 3.33", "2.6 | 2.161 | 1.39", "3.6 | 2.232 | 0.39", "apart | 2.257 | –"]}, "starts_on_the_coarser_mesh_r2SCAN": [{"start": "the rigid cut", "work_J_per_m2": 2.09, "ended": "as the one given"}, {"start": "the rigid cut", "cut": {"bonds_broken_in_the_cell": "1 Cu–Cu of 2.58 Å, 2 Cu–Cu of 2.61 Å, 4 Cu–Cu of 2.62 Å, 1 Cu–Cu of 2.70 Å, 4 Cu–Sn of 2.70 Å, 1 Cu–Sn of 2.73 Å, 2 Cu–Sn of 2.74 Å, 1 Cu–Sn of 2.76 Å, 1 Cu–Cu of 2.77 Å, 1 Cu–Cu of 2.95 Å", "outermost_atoms": "1 Cu on the upper face and 2 Cu + 1 Sn on the lower", "shape": "it shares one atomic plane's atoms between the sides"}, "work_J_per_m2": 2.86}, {"start": "a shake of the best", "work_J_per_m2": 2.09}], "relaxed_slab_r2SCAN": {"work_function_eV": 4.62, "outermost_atoms_of_either_face": [{"element": "Sn", "depth_ang": 0.0, "moved_outwards_ang": 0.27, "moved_sideways_ang": 0.02, "neighbours_ang": "2 Cu at 2.744, 4 Cu at 2.762, 2 Cu at 2.859, 1 Cu at 2.905", "bader_charge_e": 0.14}, {"element": "Cu", "depth_ang": 0.33, "moved_outwards_ang": -0.06, "moved_sideways_ang": 0.03, "neighbours_ang": "1 Cu at 2.559, 1 Cu at 2.587, 1 Cu at 2.599, 1 Cu at 2.644, 1 Sn at 2.659, 1 Sn at 2.744, 1 Sn at 2.758, 1 Cu at 2.827, 1 Cu at 2.972", "bader_charge_e": -0.06}, {"element": "Cu", "depth_ang": 0.35, "moved_outwards_ang": -0.08, "moved_sideways_ang": 0.01, "neighbours_ang": "4 Cu at 2.585, 1 Sn at 2.690, 2 Sn at 2.766, 2 Cu at 2.972", "bader_charge_e": -0.07}, {"element": "Cu", "depth_ang": 2.39, "moved_outwards_ang": 0.02, "moved_sideways_ang": 0.09, "neighbours_ang": "1 Cu at 2.559, 1 Cu at 2.582, 1 Cu at 2.604, 3 Cu at 2.644, 1 Sn at 2.689, 2 Sn at 2.787, 1 Cu at 2.798, 1 Sn at 2.859, 1 Cu at 2.867", "bader_charge_e": -0.08}, {"element": "Sn", "depth_ang": 2.4, "moved_outwards_ang": 0.01, "moved_sideways_ang": 0.03, "neighbours_ang": "2 Cu at 2.659, 3 Cu at 2.696, 2 Cu at 2.737, 1 Cu at 2.753, 4 Cu at 2.787", "bader_charge_e": 0.28}], "structure": {"cell_ang": [[4.781, 0.0, 0.0], [0.0, 5.471, 0.0], [0.0, 0.0, 27.5]], "atoms_ang": ["Cu -3.340 0.000 6.326", "Cu -0.726 1.414 6.306", "Cu -0.726 4.057 6.306", "Sn -3.125 2.735 5.979", "Cu -1.519 2.735 8.399", "Cu -3.994 1.433 8.371", "Cu -3.994 4.038 8.371", "Sn -1.603 0.000 8.380", "Cu -3.360 0.000 10.500", "Cu -0.737 1.389 10.526", "Cu -0.737 4.082 10.526", "Sn -3.138 2.735 10.562", "Cu -1.430 2.735 12.677", "Cu -4.040 1.351 12.677", "Cu -4.040 4.120 12.677", "Sn -1.635 0.000 12.677", "Cu -3.351 0.000 14.819", "Cu -0.742 1.385 14.819", "Cu -0.742 4.086 14.819", "Sn -3.146 2.735 14.819", "Cu -1.421 2.735 16.996", "Cu -4.044 1.347 16.970", "Cu -4.044 4.124 16.970", "Sn -1.644 0.000 16.934", "Cu -3.262 0.000 19.097", "Cu -0.787 1.302 19.126", "Cu -0.787 4.169 19.126", "Sn -3.178 2.735 19.116", "Cu -1.441 2.735 21.171", "Cu -4.055 1.322 21.190", "Cu -4.055 4.149 21.190", "Sn -1.656 0.000 21.518"]}}, "run_times": ["r²SCAN relaxation of the crystal, in VASP (8 atoms): 1,254 s on 32 vCPUs (AMD EPYC).", "a search of cuts and their faces on the learned potential PET-MAD, 2 runs (32 atoms): 365 to 451 s each on 16 vCPUs (AMD EPYC, Intel Xeon).", "r²SCAN relaxation of a slab, in VASP, 3 runs (32 atoms): 2,800 to 6,163 s each on 32 vCPUs (AMD EPYC).", "r²SCAN relaxation of a slab, from a shake, in VASP (32 atoms): 3,532 s on 32 vCPUs (AMD EPYC).", "r²SCAN single point of a slab, in VASP, 4 runs (32 atoms): 525 to 2,323 s each on 32 vCPUs (AMD EPYC).", "r²SCAN single point of the closed cell, in VASP (32 atoms): 1,486 s on 32 vCPUs (AMD EPYC).", "r²SCAN single point of a partly opened cut, in VASP, 11 runs (32 atoms): 954 to 2,315 s each on 32 vCPUs (AMD EPYC, Intel Xeon).", "PBEsol relaxation of the crystal, in VASP (8 atoms): 217 s on 32 vCPUs (AMD EPYC).", "PBEsol single point of the closed cell, in VASP (32 atoms): 793 s on 32 vCPUs (Intel Xeon).", "PBEsol single point of a slab, in VASP, 2 runs (32 atoms): 813 to 835 s each on 32 vCPUs (Intel Xeon).", "PBEsol single point of a partly opened cut, in VASP (32 atoms): 704 s on 32 vCPUs (AMD EPYC).", "RPBE relaxation of the crystal, in VASP (8 atoms): 342 s on 32 vCPUs (AMD EPYC).", "RPBE single point of the closed cell, in VASP (32 atoms): 836 s on 32 vCPUs (AMD EPYC).", "RPBE single point of a slab, in VASP, 2 runs (32 atoms): 733 to 1,061 s each on 32 vCPUs (AMD EPYC).", "RPBE single point of a partly opened cut, in VASP (32 atoms): 1,166 s on 32 vCPUs (Intel Xeon).", "r²SCAN+rVV10 single point of the closed cell, in VASP (32 atoms): 1,148 s on 32 vCPUs (AMD EPYC).", "r²SCAN+rVV10 single point of a slab, in VASP, 2 runs (32 atoms): 1,408 to 2,376 s each on 32 vCPUs (AMD EPYC).", "r²SCAN+rVV10 single point of a partly opened cut, in VASP (32 atoms): 1,412 s on 32 vCPUs (AMD EPYC).", "a search of faces in a wider cell on the learned potential PET-MAD, 3 runs (64 atoms): 820 to 984 s each on 16 vCPUs (AMD EPYC).", "r²SCAN phonons and stiffness of the unstrained crystal, in VASP (32 atoms): 18,027 s on 32 vCPUs (AMD EPYC)."]}